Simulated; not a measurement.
{"material": "amorphous SiO₂/largely crystalline HfO₂ with an oxide layer of 50% W and 50% Yb, at 10.9×10¹⁴ cations/cm²", "family": "thinner and thicker dipole layers between amorphous silica and largely crystalline hafnia", "design": {"dopant": "Yb", "codopant": "W", "share": 50, "cations": 12}, "added_cations_1e14_per_cm2": {"W": 5.44, "Yb": 5.44}, "method": "Learned potentials made this structure. NEP89 quenched the two films, and PET-MAD relaxed them, and then, with every mass set to 25 u, melted the middle of the stack at 5000 K, held it at 3200 K for 4.5 ps, cooled it to 1400 K in 9 ps and then to 100 K, and relaxed it. r²SCAN in VASP at 420 eV (PAW, Γ point, dipole correction) then relaxed it for up to 12 steps, towards 0.12 eV/Å. Atoms tagged 0 stayed where the potentials put them, and those tagged 2 moved as one body. A threshold shift is the vacuum step of a blank, which is the same stack with a layer of HfO₂, less this stack's. The learned potential is poor for open 4f shells, so it melted Lu in place of Yb, and only the DFT relaxation tells the two apart. There Yb is trivalent, with its 4f electrons held in the core, so their levels are left out of the gap. Our DFT code has no PAW file of Eu, Gd or Yb with 4f in the core, so VASP calculated these cells. The undoped ones are our DFT code's. The blank's layer has as many cations as this one. What HSE06 adds to the blank is taken from a blank with eight. No cell was tested for whether bonds still join the silica to the hafnia.", "check_against_measurements": "At this dose the method failed its check. With La, Al and Y, mean shifts from the blank were 0.37 V off, where predicting no shift gives 0.29, though the three came out in the measured order. From the stack with no layer, which wasn't the check's zero, they were 0.20 V off. The measured values were interpolated or scaled from other doses, and the other elements and quantities are unchecked at this one. No measured shift was compared for W. No measured shift was compared for Yb.", "limits": "There is no silicon channel, gate metal or fixed charge, and the layer was put at the interface by hand. The potentials have no explicit long-range electrostatics. PET-MAD's energies favour large dipoles more than r²SCAN's do, so it probably exaggerates differences between layers. The slab's free faces can set its gap. The melt's height is fixed by an assumed volume for each oxide, which the added thickness mostly repeats.", "note": "This is one small glass. Its step scatters from glass to glass by 0.6 to 1.2 V, depending on the layer, so only the mean of many is a prediction. A state's shares are of its weight inside VASP's PAW spheres, and another division would give other shares.", "zero_of_the_shifts": "The blank only adds HfO₂ to HfO₂, which should shift nothing, yet its vacuum step lies 0.41 ± 0.05 V from that of the stack with no layer, for an unknown cause. So the zero of these shifts is unsure by about that much, and those from the blank were mostly more negative than the measured ones. This layer's mean shift is negative from the blank and positive from the stack with no layer, so the calculation doesn't show which way it moves a threshold.", "threshold_shift_of_all_cells_V": {"mean": -0.281, "standard_error": 0.092, "cells": 128, "mean_from_the_stack_with_no_layer": 0.129}, "r2SCAN": {"vacuum_step_hafnia_less_silica_eV": -1.333, "slab_gap_eV": 3.335, "highest_filled_state_shares": {"O": 0.93, "Si": 0.0, "Hf": 0.01, "Yb": 0.05, "W": 0.01}, "lowest_empty_state_shares": {"O": 0.21, "Si": 0.01, "Hf": 0.0, "Yb": 0.06, "W": 0.72}, "threshold_shift_V": -0.598, "largest_force_left_eV_per_angstrom": 0.304, "dopants": {"W": {"effective_coordination_number": 4.62, "oxygen_bond_angstrom": 1.853, "share_of_its_oxygens_on_Si": 0.13, "share_of_its_oxygens_on_Hf": 0.37}, "Yb": {"effective_coordination_number": 5.66, "oxygen_bond_angstrom": 2.217, "share_of_its_oxygens_on_Si": 0.1, "share_of_its_oxygens_on_Hf": 0.48}}, "Si_O_Si_bridges": 44, "oxygens_on_one_Si": 7, "O_O_bonds": 0}, "structure_from_the_learned_potentials": {"cell_angstrom": [10.5, 10.5, 32.0], "elements": "O O O Si O Si O Si O O O Si Si O Si O Si O O Si O O O Si Si O O O Si Si O Si O Si O Si O Si O Si O O Si O Si O O O O Si O O O O O O O O O O Si O Si O Si O O O O O Si O O O O O Hf O Hf Hf Hf Hf O O O O Hf O O Hf O O Hf O O Hf O O Hf O O O Hf O O O O Hf O Hf Hf O O O Hf O Hf O Hf O Hf O O Hf O O O O O O O O O O Hf Hf O Hf O Hf O O Hf O O O O Yb O O O O Yb O O O O Yb W O O O O O O W Yb O O W Yb W W O O O Yb W O O O O O", "tags": "000101100101110000010110110111000110101010011011010010101100001101010001111121112211212122222212221121112121221222111212111222212112112122122112111111111111111111111111111111111111111", "positions_angstrom": [[5.747, 2.725, 7.818], [1.735, 3.892, 5.85], [0.318, 4.396, 7.996], [6.443, 2.922, 9.251], [6.294, 5.914, 7.678], [5.754, 4.302, 14.357], [1.188, 3.749, 10.322], [0.259, 4.372, 6.369], [9.318, 0.576, 5.588], [8.404, 5.711, 12.733], [5.131, 6.697, 5.582], [9.839, 8.652, 11.39], [0.549, 4.988, 9.486], [10.458, 2.225, 12.229], [8.843, 1.992, 6.248], [10.344, 5.91, 5.966], [7.461, 5.685, 8.78], [9.013, 8.357, 6.228], [1.593, 8.544, 7.952], [6.822, 7.912, 10.838], [6.5, 4.325, 5.627], [5.686, 8.779, 10.033], [10.063, 10.015, 12.248], [5.953, 2.95, 6.229], [1.61, 7.944, 9.442], [6.46, 7.519, 12.365], [3.918, 0.04, 8.815], [9.753, 5.428, 10.416], [9.84, 5.795, 12.029], [4.284, 8.941, 9.207], [9.634, 3.344, 5.758], [9.035, 6.769, 6.43], [1.346, 0.962, 8.62], [1.042, 3.39, 11.908], [0.625, 3.179, 17.089], [6.416, 5.857, 6.049], [0.366, 8.661, 10.151], [2.049, 9.017, 6.469], [6.12, 2.236, 10.558], [10.226, 0.905, 8.651], [7.022, 6.485, 10.082], [4.352, 7.884, 7.921], [3.193, 3.701, 6.578], [1.483, 6.32, 9.414], [7.394, 6.774, 13.513], [0.735, 9.336, 5.612], [3.034, 8.381, 10.101], [6.451, 5.746, 14.363], [9.304, 1.963, 7.817], [3.373, 3.02, 13.735], [8.743, 6.346, 8.003], [9.842, 10.011, 7.924], [0.492, 4.783, 12.62], [4.4, 3.028, 5.665], [8.293, 8.633, 10.859], [3.531, 5.275, 7.059], [5.366, 3.899, 15.913], [2.489, 2.89, 12.376], [7.236, 1.981, 5.913], [2.794, 10.474, 6.577], [9.833, 9.723, 6.324], [7.792, 6.409, 5.475], [9.544, 0.984, 11.771], [1.868, 7.093, 15.447], [3.943, 6.858, 6.685], [9.595, 0.994, 10.143], [7.516, 4.09, 9.097], [10.29, 7.344, 12.236], [2.828, 7.73, 5.872], [3.059, 2.506, 7.7], [2.815, 0.906, 7.93], [2.379, 3.319, 14.933], [3.405, 0.125, 20.94], [10.418, 1.703, 20.914], [2.259, 5.73, 22.135], [9.219, 7.951, 22.874], [0.4, 5.517, 26.095], [3.03, 3.225, 18.864], [9.105, 0.217, 20.01], [0.367, 3.132, 22.174], [2.151, 8.181, 24.99], [7.399, 5.517, 26.095], [8.312, 9.875, 18.108], [2.036, 8.183, 22.85], [7.401, 6.77, 24.511], [9.512, 4.309, 19.25], [9.15, 8.18, 24.993], [5.535, 8.107, 22.878], [7.398, 4.046, 24.707], [5.647, 2.93, 24.997], [0.399, 9.296, 24.707], [9.148, 4.369, 26.522], [7.401, 0.265, 26.101], [7.398, 1.519, 24.519], [4.115, 1.968, 17.072], [0.4, 0.264, 26.101], [5.654, 9.618, 26.523], [2.15, 4.367, 26.525], [6.158, 5.801, 20.012], [7.534, 1.524, 20.354], [7.402, 9.298, 24.704], [3.257, 7.831, 20.371], [3.217, 4.308, 20.873], [5.866, 0.153, 22.379], [5.644, 1.562, 26.474], [7.344, 6.718, 21.532], [2.148, 6.81, 26.463], [0.468, 6.942, 22.342], [5.649, 6.812, 26.465], [3.898, 5.517, 26.093], [7.902, 5.097, 22.572], [3.896, 4.044, 24.705], [9.148, 9.616, 26.525], [9.151, 1.56, 26.474], [2.012, 9.435, 19.916], [2.154, 0.61, 18.753], [4.019, 1.404, 19.208], [2.147, 1.557, 26.476], [3.78, 7.184, 22.268], [5.647, 4.372, 26.519], [7.351, 1.567, 22.337], [7.277, 4.276, 20.872], [4.362, 4.316, 13.533], [2.147, 2.927, 25.0], [0.399, 6.769, 24.51], [3.9, 6.77, 24.51], [2.152, 9.615, 26.52], [7.496, 9.151, 20.254], [9.152, 6.81, 26.467], [8.844, 2.996, 22.883], [5.7, 2.698, 22.951], [0.399, 1.517, 24.518], [4.204, 5.271, 19.344], [2.232, 2.739, 22.835], [9.148, 2.929, 24.999], [4.191, 1.254, 22.475], [3.896, 1.518, 24.518], [5.652, 8.181, 24.991], [5.647, 7.622, 19.13], [3.902, 0.264, 26.1], [3.904, 9.297, 24.707], [9.859, 5.182, 22.364], [7.39, 8.753, 22.213], [0.4, 4.044, 24.708], [3.755, 8.812, 16.756], [0.162, 9.498, 20.409], [5.568, 2.711, 18.833], [4.234, 0.312, 15.757], [5.421, 10.404, 18.526], [0.235, 6.782, 20.283], [8.16, 6.727, 18.83], [6.654, 8.569, 16.785], [8.46, 9.423, 15.764], [0.148, 6.04, 17.407], [9.46, 1.64, 18.426], [6.44, 0.25, 14.802], [1.252, 3.933, 20.579], [0.896, 2.436, 19.037], [6.36, 1.214, 13.267], [6.209, 4.876, 18.123], [4.177, 2.54, 20.961], [8.544, 10.464, 22.163], [7.981, 3.14, 16.781], [9.334, 0.951, 15.477], [1.804, 8.316, 18.169], [9.784, 6.03, 18.94], [1.337, 4.834, 15.794], [8.132, 7.885, 14.387], [4.347, 1.715, 14.031], [4.601, 3.902, 17.602], [3.653, 7.145, 18.21], [6.645, 9.098, 18.476], [9.555, 2.556, 16.23], [2.261, 10.099, 15.199], [3.324, 5.183, 17.044], [6.617, 3.078, 13.708], [7.684, 3.063, 18.929], [1.779, 8.687, 16.22], [4.848, 5.56, 21.65], [0.002, 8.971, 16.298], [8.07, 1.102, 12.495], [5.45, 0.246, 12.211], [9.925, 3.753, 14.99]]}, "structure_after_r2SCAN": {"cell_angstrom": [10.5, 10.5, 32.0], "elements": "O O O Si O Si O Si O O O Si Si O Si O Si O O Si O O O Si Si O O O Si Si O Si O Si O Si O Si O Si O O Si O Si O O O O Si O O O O O O O O O O Si O Si O Si O O O O O Si O O O O O Hf O Hf Hf Hf Hf O O O O Hf O O Hf O O Hf O O Hf O O Hf O O O Hf O O O O Hf O Hf Hf O O O Hf O Hf O Hf O Hf O O Hf O O O O O O O O O O Hf Hf O Hf O Hf O O Hf O O O O Yb O O O O Yb O O O O Yb W O O O O O O W Yb O O W Yb W W O O O Yb W O O O O O", "tags": "000101100101110000010110110111000110101010011011010010101100001101010001111121112211212122222212221121112121221222111212111222212112112122122112111111111111111111111111111111111111111", "positions_angstrom": [[5.747, 2.725, 7.818], [1.735, 3.892, 5.85], [0.318, 4.396, 7.996], [6.392, 2.967, 9.275], [6.294, 5.914, 7.678], [5.736, 4.297, 14.211], [1.161, 3.742, 10.276], [0.259, 4.372, 6.369], [9.318, 0.576, 5.588], [8.398, 5.699, 12.681], [5.131, 6.697, 5.582], [9.845, 8.654, 11.391], [0.546, 5.003, 9.471], [10.448, 2.236, 12.205], [8.843, 1.992, 6.248], [10.344, 5.91, 5.966], [7.461, 5.685, 8.78], [9.013, 8.357, 6.228], [1.593, 8.544, 7.952], [6.828, 7.923, 10.816], [6.5, 4.325, 5.627], [5.707, 8.782, 9.992], [10.057, 10.02, 12.25], [5.953, 2.95, 6.229], [1.617, 7.951, 9.446], [6.436, 7.523, 12.33], [3.918, 0.04, 8.815], [9.748, 5.44, 10.392], [9.846, 5.791, 12.006], [4.289, 8.946, 9.204], [9.634, 3.344, 5.758], [9.035, 6.769, 6.43], [1.346, 0.962, 8.62], [1.041, 3.378, 11.857], [0.528, 3.208, 16.877], [6.416, 5.857, 6.049], [0.375, 8.672, 10.154], [2.049, 9.017, 6.469], [5.991, 2.4, 10.629], [10.226, 0.905, 8.651], [7.024, 6.493, 10.07], [4.352, 7.884, 7.921], [3.193, 3.701, 6.578], [1.487, 6.328, 9.405], [7.384, 6.761, 13.453], [0.735, 9.336, 5.612], [3.043, 8.38, 10.099], [6.421, 5.744, 14.287], [9.304, 1.963, 7.817], [3.371, 3.007, 13.588], [8.743, 6.346, 8.003], [9.842, 10.011, 7.924], [0.527, 4.79, 12.578], [4.4, 3.028, 5.665], [8.303, 8.635, 10.851], [3.531, 5.275, 7.059], [5.287, 3.861, 15.734], [2.504, 2.846, 12.226], [7.236, 1.981, 5.913], [2.794, 10.474, 6.577], [9.833, 9.723, 6.324], [7.792, 6.409, 5.475], [9.545, 0.988, 11.755], [1.826, 7.086, 15.206], [3.943, 6.858, 6.685], [9.601, 0.977, 10.132], [7.516, 4.09, 9.097], [10.3, 7.336, 12.219], [2.828, 7.73, 5.872], [3.059, 2.506, 7.7], [2.815, 0.906, 7.93], [2.341, 3.305, 14.751], [3.278, 0.017, 20.699], [10.256, 1.642, 20.643], [2.105, 5.638, 21.861], [9.063, 7.824, 22.614], [0.244, 5.372, 25.815], [2.907, 3.138, 18.636], [8.973, 0.142, 19.765], [0.212, 3.049, 21.908], [1.995, 8.036, 24.71], [7.243, 5.373, 25.815], [8.232, 9.788, 17.889], [1.885, 8.064, 22.598], [7.245, 6.625, 24.231], [9.312, 4.336, 18.966], [8.993, 8.036, 24.713], [5.378, 7.989, 22.612], [7.242, 3.901, 24.427], [5.491, 2.785, 24.717], [0.243, 9.151, 24.427], [8.992, 4.225, 26.242], [7.245, 0.12, 25.821], [7.241, 1.374, 24.239], [4.044, 1.891, 16.866], [0.244, 0.119, 25.821], [5.498, 9.473, 26.242], [1.994, 4.223, 26.245], [5.998, 5.717, 19.796], [7.434, 1.449, 20.109], [7.246, 9.154, 24.424], [3.127, 7.738, 20.115], [3.065, 4.194, 20.62], [5.737, 0.042, 22.103], [5.488, 1.417, 26.194], [7.192, 6.633, 21.271], [1.992, 6.665, 26.183], [0.317, 6.828, 22.08], [5.493, 6.668, 26.185], [3.742, 5.372, 25.813], [7.767, 5.016, 22.312], [3.74, 3.899, 24.425], [8.991, 9.471, 26.245], [8.995, 1.415, 26.194], [1.887, 9.361, 19.665], [2.05, 0.534, 18.513], [3.91, 1.309, 18.979], [1.991, 1.413, 26.196], [3.616, 7.078, 22.002], [5.491, 4.227, 26.239], [7.217, 1.453, 22.076], [7.128, 4.204, 20.636], [4.351, 4.308, 13.366], [1.991, 2.782, 24.72], [0.243, 6.624, 24.23], [3.744, 6.625, 24.23], [1.996, 9.47, 26.24], [7.37, 9.075, 20.019], [8.996, 6.666, 26.187], [8.697, 2.886, 22.624], [5.554, 2.565, 22.687], [0.243, 1.372, 24.238], [4.081, 5.171, 19.101], [2.06, 2.644, 22.581], [8.991, 2.784, 24.719], [4.06, 1.133, 22.214], [3.74, 1.374, 24.238], [5.496, 8.036, 24.711], [5.515, 7.512, 18.839], [3.746, 0.12, 25.82], [3.748, 9.152, 24.427], [9.711, 5.079, 22.083], [7.236, 8.668, 21.96], [0.243, 3.899, 24.428], [3.68, 8.78, 16.593], [0.045, 9.461, 20.16], [5.444, 2.638, 18.655], [4.269, 0.22, 15.566], [5.32, 10.324, 18.36], [0.084, 6.745, 20.035], [8.056, 6.842, 18.487], [6.513, 8.633, 16.491], [8.41, 9.485, 15.586], [0.062, 6.039, 17.118], [9.34, 1.604, 18.154], [6.442, 0.262, 14.615], [1.11, 3.832, 20.322], [0.787, 2.346, 18.773], [6.298, 1.235, 13.074], [6.134, 4.8, 17.946], [3.998, 2.439, 20.73], [8.406, 10.36, 21.92], [7.828, 3.08, 16.547], [9.298, 0.982, 15.206], [1.691, 8.279, 17.921], [9.646, 6.053, 18.632], [1.259, 4.838, 15.559], [8.157, 7.861, 14.3], [4.357, 1.704, 13.846], [4.49, 3.826, 17.408], [3.503, 7.061, 17.981], [6.538, 8.994, 18.233], [9.452, 2.575, 16.019], [2.313, 10.072, 14.931], [3.204, 5.126, 16.822], [6.619, 3.098, 13.559], [7.554, 3.009, 18.697], [1.739, 8.695, 15.974], [4.68, 5.461, 21.396], [-0.031, 9.045, 16.032], [8.037, 1.118, 12.354], [5.449, 0.165, 12.034], [9.809, 3.824, 14.805]]}, "run_times": ["melt and quench of 2 cells with the learned potential PET-MAD, 64 runs (183 atoms): 2,363 to 5,221 s each on 4 vCPUs (AMD EPYC, Intel Xeon).", "r²SCAN relaxation in VASP, 128 runs (183 atoms): 1,918 to 6,652 s each on 16 vCPUs (AMD EPYC, Intel Xeon).", "HSE06 single point in VASP, 4 runs (183 atoms): 1,917 to 3,871 s each on 16 vCPUs (AMD EPYC)."]}